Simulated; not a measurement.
{"formula": "HgBeTe2", "space_group": "Pna2_1", "property": "electronic permittivity and Born charges", "method": {"name": "HSE06 perturbation theory, with the ions held, on the structure from r²SCAN+rVV10", "program": "dft", "known_error": "In our tests of HSE06 on 19 crystals without moments, the electronic permittivity was typically 2% from the measured one, and at worst 35% too low."}, "notes": ["Those differ slightly, which adds to the error of any difference between the runs, and can by itself fail a check.", "The indices and the reflectance, at normal incidence, hold well below the gap and above the vibrations, and the polarisability is by Clausius and Mossotti's relation. A single permittivity is a mean over directions, and the single index and the reflectance follow from the mean electronic permittivity. The principal indices are listed lowest first, and the birefringence is their spread.", "Tensors have x along a and y in the plane of a and b, and a Born tensor is that of the atom at its site's listed position, with a row for each direction of the field. An element's sites are numbered in the structure's order.", "The structure's stability wasn't tested in HSE06.", "The values leave out spin–orbit coupling.", "The remaining notes are on the crystal's structure and ground state.", "The gap in r²SCAN+rVV10 is typically 20 to 30% too narrow, by our tests.", "With spin–orbit coupling a gap in r²SCAN+rVV10 is usually too narrow, so it needn't be nearer the real one than the gap without."], "caution": "Some of these results are doubtful; see the notes after them.", "values": {"electronic_permittivity": 8.6, "refractive_index": 2.93, "principal_refractive_indices": [2.857, 2.967, 2.971], "birefringence": 0.114, "reflectance_below_the_gap": 0.241, "electronic_polarisability_Å3_per_formula_unit": 19.0, "electronic_permittivity_tensor": [[8.16, 0, 0], [0, 8.82, 0], [0, 0, 8.8]], "born_charges_e": [{"site": "Hg", "mean": 2.52, "tensor": [[2.38, -0.16, 0.14], [0.19, 2.56, 0.19], [-0.09, -0.21, 2.62]]}, {"site": "Be", "mean": 1.47, "tensor": [[1.51, 0.18, -0.09], [-0.17, 1.36, -0.25], [0.1, 0.23, 1.56]]}, {"site": "Te1", "mean": -2.04, "tensor": [[-1.84, -0.06, 0.04], [-0.08, -1.98, -0.03], [-0.03, -0.13, -2.3]]}, {"site": "Te2", "mean": -1.96, "tensor": [[-2.04, 0.13, 0.04], [-0.02, -1.94, 0.04], [0.05, 0.06, -1.88]]}]}, "structure": {"cell": {"a": 7.326, "b": 8.576, "c": 7.052}, "sites": [["Hg", "4a", 0.0863, 0.1244, 0], ["Be", "4a", 0.0735, 0.6259, 0.0058], ["Te", "4a", 0.0599, 0.6013, 0.6588], ["Te", "4a", 0.1067, 0.1481, 0.6034]], "relaxed_in": "r²SCAN+rVV10", "starting_structure": "a calculated one from the Alexandria database"}, "ground_state": {"method": "r²SCAN+rVV10", "program": "dft", "energy_above_hull_meV_per_atom": 14, "magnetic_order": "none"}, "notes_on_the_results": {"notes": ["The field's k-mesh was a little too coarse. So HSE06's response is corrected by two thirds of the change that r²SCAN shows from that mesh to a converged one, since HSE06's electronic permittivity changed by about that share in our tests. Uncorrected, the mean electronic permittivity is 8.36.", "Where the gap without exact exchange is narrow or closed, as it is here, HSE06's electronic permittivity can be far off."]}, "run_times": {"this_property": ["HSE06 single point (16 atoms, 3×3×3 k-mesh): 51 s on 16 vCPUs (AMD EPYC).", "HSE06 DFPT permittivity and Born charges with their ground state (16 atoms, 3×3×3 k-mesh): 23 min on 32 vCPUs (AMD EPYC).", "r²SCAN DFPT permittivity and Born charges with their ground state (16 atoms, 3×3×3 k-mesh): 3.0 min on 16 vCPUs (AMD EPYC).", "r²SCAN DFPT permittivity and Born charges with their ground state (16 atoms, 54 k-points, further k-points of its own for the field's response): 2.5 min on 16 vCPUs (AMD EPYC).", "Together these used 14 vCPU-hours."]}}